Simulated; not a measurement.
{"formula": "Sc2GeSe", "space_group": "R-3m", "property": "Bader charges", "method": {"name": "r²SCAN, with Bader's analysis of the density", "program": "our DFT code", "known_error": "In our tests on over 100 crystals, our DFT code's and VASP's mean charges of an element differed by 0.01 e in the median, and by about 0.3 e at most, in perchlorates, where our DFT code's match a calculation with all the electrons."}, "notes": ["A Bader charge is not an oxidation state: in a salt it's usually smaller, and in an alloy it also counts how the atoms share the space.", "Our own script averages the atoms' charges, and gives any maximum of the density on a bond between two like atoms of a non-metal or metalloid to those atoms.", "Electrons between the atoms, as in an electride, count as an atom's unless the density has a maximum there."], "structure": {"cell": {"a": 3.874, "c": 19.297}, "sites": [["Sc", "6c", 0, 0, 0.2547], ["Ge", "3a", 0, 0, 0], ["Se", "3b", 0, 0, 0.5]], "relaxed_in": "r²SCAN", "starting_structure": "a calculated one from the Alexandria database"}, "values": {"mean_charges_e": {"Sc": 1.63, "Ge": -1.85, "Se": -1.41}, "mean_basin_volumes_Å3": {"Sc": 11.5, "Ge": 30.5, "Se": 30.1}}, "ground_state": {"method": "r²SCAN", "program": "our DFT code", "energy_above_hull_meV_per_atom": 2, "magnetic_order": "none"}, "run_times": {"this_property": ["Our DFT code, r²SCAN single point with Bader charges (4 atoms, 2,916 k-points): 16 s on 4 vCPUs (AMD EPYC)."]}}